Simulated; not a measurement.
{"formula": "CsWH2F8", "space_group": "P-1", "property": "effective masses", "method": {"name": "r²SCAN+U without spin–orbit coupling or phonons, as the bare bands' conductivity masses, averaged over each edge's carriers at 300 K", "program": "The DFT code and BoltzTraP2 26.3.1"}, "notes": ["A carrier's mass is the harmonic mean over directions.", "The distance to the next band is the least at one k-point, among the states within 0.1 eV of the edge.", "A density-of-states mass is that of one band with both spins which would hold as many carriers.", "Spin–orbit coupling on its heavy atoms can change the masses markedly.", "The moments are held in their order, which a real crystal may have lost at 300 K. Another order, even of nearly the same energy, can halve or double a heavy mass.", "Values are capped at 50 mₑ. A heavier mass is only rough, and the interpolation's noise can make it far too light.", "These masses can depend strongly on the U, and with the same U two codes differed by a quarter in one of our tests. Real carriers in such a crystal may hop as small polarons, which are left out.", "Coordinates of k are in the reciprocal axes of the conventional cell.", "The remaining notes are on the crystal's structure and ground state.", "The gap in r²SCAN+U may be too narrow, but a U on Mo or W can also open a gap in a crystal that is really a metal.", "The magnetic orders were compared without spin–orbit coupling, which is strong on W, and can change which is lowest.", "r²SCAN+U can choose the wrong magnetic order, or give one to a crystal that really has none.", "A U can give moments to a compound with one d electron that really has none, as it does the metal SrVO₃, and VO₂, whose ions really pair."], "caution": "Some of these results are doubtful; see the notes after them.", "values": {"electron_mass_mₑ": 34, "electron_masses_by_direction_mₑ": {"at 15° from a": 16, "at 17° from the normal to the ac plane": 38, "normal to the ab plane": "over 50"}, "electron_density_of_states_mass_mₑ": 10, "effective_density_of_conduction_states_at_300_K_per_cm3": 8e+20, "conduction_bottom_at": "zone-boundary point k = (0.5, 0.5, 0.5)", "distance_to_the_next_conduction_band_of_its_spin_eV": 0.17, "distance_to_the_conduction_bottom_of_the_other_spin_eV": 0.52, "hole_mass_mₑ": 9.2, "hole_masses_by_direction_mₑ": {"at 10° from c": 5.0, "at 16° from [1−10]": 8.0, "at 4° from [110]": "over 50"}, "hole_density_of_states_mass_mₑ": 8.1, "effective_density_of_valence_states_at_300_K_per_cm3": 5.8e+20, "valence_top_at": "zone-boundary point k = (0.5, 0, −0.5)", "distance_to_the_next_valence_band_of_its_spin_eV": "over 3", "distance_to_the_valence_top_of_the_other_spin_eV": "over 3"}, "structure": {"cell": {"a": 5.007, "b": 5.164, "c": 8.423, "alpha": 83.36, "beta": 89.9, "gamma": 67.45}, "sites": [["Cs", "1a", 0, 0, 0], ["W", "1b", 0, 0, 0.5], ["H", "2i", 0.4435, 0.3297, 0.2192], ["F", "2i", 0.2278, 0.7865, 0.3406], ["F", "2i", 0.2115, 0.2257, 0.4825], ["F", "2i", 0.2584, 0.7607, 0.6776], ["F", "2i", 0.3274, 0.3461, 0.1263]], "relaxed_in": "r²SCAN+U (U = 3 eV on W)", "starting_structure": "a calculated one from the Alexandria database"}, "ground_state": {"method": "r²SCAN+U", "program": "dft", "energy_above_hull_meV_per_atom": 29, "magnetic_order": "ferromagnetic", "kind_of_order_is_decided_in_this_method": false}, "notes_on_the_results": {"notes": ["Electrons, whose edge lies at the zone-boundary point k = (0.5, 0.5, 0.5): 16.3 mₑ at 15° from a, 38.4 at 17° from the normal to the ac plane and 1900 normal to the ab plane, with a harmonic mean of 34.2. Their density-of-states mass, that of one band with both spins which would hold as many carriers as all their valleys do, is 10.1 mₑ. At the edge's own wavevector, the next band of its spin lies 0.23 eV higher. Among the states within 0.1 eV of the edge, that vertical distance falls to about 0.17 eV. The other spin's edge lies about 0.52 eV higher.", "Holes, whose edge lies at the zone-boundary point k = (0.5, 0, −0.5): 4.95 mₑ at 10° from c, 8.01 at 16° from [1−10] and 1900 at 4° from [110], with a harmonic mean of 9.16. Their density-of-states mass, that of one band with both spins which would hold as many carriers as all their valleys do, is 8.12 mₑ. At the edge's own wavevector, the next band of its spin lies 3.78 eV lower. Among the states within 0.1 eV of the edge, that vertical distance falls to about 3.61 eV. The other spin's edge lies about 3.50 eV lower.", "The remaining notes are on the crystal's structure and ground state.", "The magnetic order is undecided, since the lowest states are too close to rank with confidence.", "The gap depends on the order: in r²SCAN+U and on the same k-points, another state, with opposed spins and no net moment, has a gap that is 0.12 eV wider."], "on_the_method": {"known_error": "We have no test on magnets or on bands as narrow as its electrons' and holes', whose masses depend strongly on the functional and the U, and whose real carriers often hop as small polarons."}}, "run_times": {"this_property": ["r²SCAN+U single point with band energies, 4 runs (12 atoms, 224 k-points, spin-polarised): from 23 s (bands at 146 k-points) to 56 s (bands at 320 k-points) on 16 vCPUs (Intel Xeon), summing to 2.5 min.", "BoltzTraP2, band interpolation and Boltzmann transport (12 atoms, 3 bands, 412 irreducible k-points): 3 s on 4 vCPUs (Intel Xeon).", "Together these used 41 vCPU-minutes."]}}